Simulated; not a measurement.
{"formula": "C11H13N5NiOS4", "space_group": "P2_1", "property": "band gap", "method": {"name": "HSE06, without phonons or spin–orbit coupling, but for the values that name the coupling", "program": "dft", "known_error": ""}, "notes": ["If this gap lies between the filled and the empty d levels of Ni, HSE06 may overstate it, since in pyrite it sets such levels over 1 eV farther apart than GW does (Zhang and Jiang, 2021, Front. Chem. 9, 747972).", "HSE06's band edges were sought on its k-mesh, at points where the ground state's bands lie at or near their edges, and where its own levels pointed to a narrower gap. So a place that symmetry doesn't fix is usually taken from those bands, and is only rough.", "Coordinates of k are in the reciprocal axes of the conventional cell."], "values": {"band_gap_eV": 2.17, "gap_type": "indirect, but nearly direct", "valence_top_at": "zone-boundary point k = (0.5, 0, −0.5)", "conduction_bottom_at": "near k = (0.29, 0, −0.57)", "least_direct_gap_eV": 2.19, "least_direct_gap_at": "near k = (0.33, 0, −0.33)", "band_gap_with_spin_orbit_eV": 2.14}, "structure": {"cell": {"a": 6.475, "b": 9.875, "c": 12.609, "beta": 107.97}, "sites": [["Ni", "2a", 0.1738, 0.0005, 0.3794], ["C", "2a", 0.0186, 0.4087, 0.0877], ["C", "2a", 0.067, 0.4876, 0.1818], ["C", "2a", 0.0706, 0.2137, 0.1912], ["C", "2a", 0.1274, 0.2907, 0.2923], ["C", "2a", 0.232, 0.7089, 0.4731], ["C", "2a", 0.2891, 0.7935, 0.5694], ["C", "2a", 0.3035, 0.519, 0.5839], ["C", "2a", 0.3598, 0.5962, 0.679], ["C", "2a", 0.4596, 0.0248, 0.8284], ["C", "2a", 0.4937, 0.2657, 0.8627], ["C", "2a", 0.5412, 0.6104, 0.9903], ["O", "2a", 0.4373, 0.9036, 0.8492], ["N", "2a", 0.0191, 0.2727, 0.0917], ["N", "2a", 0.1214, 0.4266, 0.2826], ["N", "2a", 0.24, 0.575, 0.4815], ["N", "2a", 0.3517, 0.7327, 0.67], ["N", "2a", 0.4677, 0.1283, 0.8972], ["H", "2a", -0.0208, 0.4556, 0.0061], ["H", "2a", 0.066, 0.5971, 0.1817], ["H", "2a", 0.1634, 0.485, 0.3573], ["H", "2a", 0.3567, 0.3279, 0.8671], ["H", "2a", 0.3081, 0.4096, 0.5884], ["H", "2a", 0.3893, 0.6464, 0.9314], ["H", "2a", 0.3912, 0.7946, 0.7414], ["H", "2a", 0.4114, 0.5542, 0.762], ["H", "2a", 0.4721, 0.057, 0.7474], ["H", "2a", 0.4364, 0.0035, 0.0228], ["H", "2a", 0.3243, 0.169, 0.0216], ["H", "2a", 0.5008, 0.2655, 0.7774], ["H", "2a", 0.3553, 0.8082, 0.0824], ["S", "2a", 0.0722, 0.0393, 0.2024], ["S", "2a", 0.1504, 0.7864, 0.3441], ["S", "2a", 0.2006, 0.2136, 0.4189], ["S", "2a", 0.2765, 0.9644, 0.556]], "relaxed_in": "r²SCAN+rVV10", "starting_structure": "a measured one from the Crystallography Open Database"}, "ground_state": {"method": "r²SCAN+rVV10", "program": "dft", "energy_above_hull_meV_per_atom": 189, "band_gap_eV": 1.22, "magnetic_order": "none"}, "notes_on_the_results": {"notes": ["At their nearest, the two edges' k-points lie 0.23 Å⁻¹ apart.", "The gap with spin–orbit coupling is HSE06's, less the 0.03 eV that the coupling takes from the gap in r²SCAN on this structure.", "The remaining notes are on the crystal's structure and ground state.", "Its volume ends 5% smaller than in the measured structure from which it began. The calculation leaves out thermal and zero-point expansion."]}, "run_times": {"this_property": ["HSE06 single point with band energies (70 atoms, 18 k-points, bands at 8 k-points): 45 s on 32 vCPUs (AMD EPYC).", "r²SCAN single point, 2 runs (70 atoms): 10 s (16 k-points) and 21 s (60 k-points) on 16 vCPUs (AMD EPYC).", "r²SCAN single point with band energies, 3 runs (70 atoms, 16 k-points): from 27 s (bands at 10 k-points) to 73 s (bands at 59 k-points) on 16 vCPUs (Intel Xeon), summing to 2.5 min.", "r²SCAN+SOC single point with band energies (70 atoms, 16 k-points, with a search for the band edges over many further k-points): 2.6 min on 16 vCPUs (AMD EPYC).", "Together these used 1.9 vCPU-hours.", "Of these, the runs added for a study of the band edges with spin–orbit coupling (methods run: r²SCAN, r²SCAN+SOC) used 90 vCPU-minutes.", "A calculation may also rest on runs that weren't added for it."]}}